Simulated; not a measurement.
{"material": "amorphous SiO₂/largely crystalline HfO₂ with an oxide layer of 75% Ac and 25% Ce", "family": "dipole layers between amorphous silica and largely crystalline hafnia", "design": {"dopant": "Ac", "codopant": "Ce", "share": 25}, "added_cations_1e14_per_cm2": {"Ac": 5.44, "Ce": 1.81}, "method": "Learned potentials made this structure. NEP89 quenched the two films, and PET-MAD relaxed them, and then, with every mass set to 25 u, melted the middle of the stack at 5000 K, held it at 3200 K for 4.5 ps, cooled it to 1400 K in 9 ps and then to 100 K, and relaxed it. r²SCAN at 500 eV (PAW, Γ point, dipole correction) then relaxed it for up to 12 steps, towards 0.12 eV/Å. Atoms tagged 0 stayed where the potentials put them, and those tagged 2 moved as one body. The undoped stacks' and crystalline oxides' values were calculated beforehand in the DFT code, with the same PAW files. A threshold shift is the vacuum step of a blank, which is the same stack with a layer of HfO₂, less this stack's.", "check_against_measurements": "This method missed its check: for six elements, differences between mean shifts were 0.32 V off, where 0.25 was allowed and predicting no change gives 0.44. That supports a large change's direction, and not its size. The other quantities are unchecked. No measured shift was compared for Ac. No measured shift was compared for Ce.", "limits": "There is no silicon channel, gate metal or fixed charge, and the layer was put at the interface by hand. The potentials have no explicit long-range electrostatics. PET-MAD's energies favour large dipoles more than r²SCAN's do, so it probably exaggerates differences between layers. The slab's free faces can set its gap. The melt's height is fixed by an assumed volume for each oxide, which the added thickness mostly repeats.", "note": "This is one small glass. Its step scatters from glass to glass by 0.6 to 1.2 V, depending on the layer, so only the mean of many is a prediction. A state's shares are as the DFT code divides it among the atoms, and another division would give other shares.", "zero_of_the_shifts": "The blank only adds HfO₂ to HfO₂, which should shift nothing, yet its vacuum step lies 0.26 ± 0.05 V from that of the stack with no layer, for an unknown cause. So the zero of these shifts is unsure by about that much, and those from the blank were mostly more negative than the measured ones.", "threshold_shift_of_all_cells_V": {"mean": -0.518, "standard_error": 0.067, "cells": 126, "mean_from_the_stack_with_no_layer": -0.249}, "r2SCAN": {"vacuum_step_hafnia_less_silica_eV": -0.892, "slab_gap_eV": 1.745, "highest_filled_state_shares": {"O": 0.95, "Si": 0.0, "Hf": 0.04, "Ce": 0.0, "Ac": 0.0}, "lowest_empty_state_shares": {"O": 0.04, "Si": 0.0, "Hf": 0.0, "Ce": 0.96, "Ac": 0.0}, "threshold_shift_V": -0.965, "largest_force_left_eV_per_angstrom": 0.041, "dopants": {"Ac": {"effective_coordination_number": 5.5, "oxygen_bond_angstrom": 2.52, "share_of_its_oxygens_on_Si": 0.39, "share_of_its_oxygens_on_Hf": 0.48}, "Ce": {"effective_coordination_number": 4.3, "oxygen_bond_angstrom": 2.219, "share_of_its_oxygens_on_Si": 0.0, "share_of_its_oxygens_on_Hf": 0.82}}, "Si_O_Si_bridges": 44, "oxygens_on_one_Si": 8, "O_O_bonds": 0}, "structure_from_the_learned_potentials": {"cell_angstrom": [10.5, 10.5, 30.0], "elements": "O O Si O Si O O O O O Si Si O O O O O O O Si O O Si O O O O O Si O O O O Si O Si O Si O O Si O O O Si O O O Si O Si Si Si Si Si O O O O O O O O O Si Si Si Si O Si O Si Hf O O O Hf Hf O O O O O O Hf Hf O O O O O O O O O O O O O O O Hf Hf O O Hf Hf O O Hf Hf O O O Hf O O Hf Hf Hf O Hf O O O O O Hf O O Hf Hf O Hf O O O O Hf Hf O O Hf Hf Ce O Ac Ac O O Ac O O Ac O O O O Ac O O Ac O O Ce", "tags": "000100110111100000111011001101010000010101100100101111111100111110000000112212212121222121111221222222112111122221221122112121122211211112121112111111111111111111111", "positions_angstrom": [[3.497, 2.172, 6.346], [4.709, 10.22, 8.673], [0.591, 2.062, 8.708], [7.52, 2.64, 9.496], [2.102, 1.363, 6.356], [1.678, 7.81, 5.248], [0.808, 2.027, 10.295], [2.842, 3.465, 11.118], [9.574, 1.588, 8.364], [8.673, 0.586, 10.624], [6.782, 4.028, 9.847], [10.494, 6.03, 12.094], [5.433, 3.751, 10.71], [1.025, 2.388, 5.691], [9.637, 4.157, 6.439], [4.038, 8.484, 5.9], [7.383, 0.137, 8.315], [5.687, 0.768, 6.506], [4.783, 8.274, 10.713], [4.103, 4.443, 11.328], [10.41, 6.164, 10.439], [10.448, 8.305, 8.981], [4.594, 1.005, 9.652], [7.589, 4.99, 10.907], [1.365, 6.654, 7.629], [8.922, 6.267, 8.06], [8.167, 7.474, 10.241], [2.331, 7.89, 9.923], [2.509, 8.99, 6.006], [9.615, 10.083, 12.863], [2.26, 10.498, 5.481], [3.129, 0.978, 10.289], [4.19, 7.248, 8.277], [8.236, 1.189, 9.183], [9.948, 6.637, 5.713], [6.011, 10.142, 7.647], [7.526, 5.428, 6.019], [3.858, 7.284, 9.853], [5.747, 3.474, 6.421], [3.999, 7.849, 13.198], [4.978, 2.168, 6.961], [8.973, 6.475, 12.555], [8.825, 3.972, 14.384], [4.911, 2.234, 8.604], [9.001, 5.64, 6.568], [6.419, 7.015, 12.262], [5.216, 6.1, 6.381], [1.629, 1.094, 7.905], [10.116, 3.418, 13.573], [0.963, 3.523, 8.068], [5.262, 8.179, 12.277], [9.483, 7.028, 9.381], [5.851, 0.705, 12.483], [2.19, 1.995, 11.153], [7.747, 6.513, 11.497], [3.845, 5.814, 10.496], [4.307, 4.684, 12.898], [0.265, 4.507, 12.539], [6.573, 4.87, 8.474], [2.074, 9.091, 7.559], [9.673, 2.199, 12.602], [5.64, 0.935, 10.874], [1.975, 1.29, 12.56], [7.37, 1.219, 12.826], [8.869, 0.845, 12.232], [6.244, 4.941, 6.867], [4.938, 7.596, 6.909], [1.471, 7.997, 8.554], [6.199, 8.6, 7.181], [1.042, 6.544, 6.03], [1.518, 5.007, 5.746], [0.704, 3.779, 6.466], [10.136, 3.967, 20.596], [1.102, 0.025, 21.082], [6.34, 6.557, 22.937], [9.84, 4.034, 22.747], [6.312, 9.072, 20.491], [8.089, 5.441, 23.229], [8.085, 9.32, 24.682], [2.791, 0.02, 19.018], [6.339, 4.032, 22.745], [1.286, 2.707, 20.79], [2.839, 6.556, 22.938], [6.099, 0.15, 19.116], [4.589, 5.442, 23.229], [1.088, 0.194, 23.214], [8.092, 6.882, 24.749], [4.474, 8.411, 19.786], [9.838, 1.313, 22.929], [1.116, 5.192, 21.173], [8.187, 5.134, 20.862], [3.941, 6.435, 16.82], [10.212, 10.477, 18.923], [4.586, 9.321, 24.686], [4.589, 6.881, 24.752], [7.02, 2.744, 16.363], [6.336, 9.284, 22.733], [4.587, 4.068, 24.698], [9.839, 6.559, 22.927], [4.587, 1.626, 24.743], [9.839, 9.287, 22.731], [6.34, 8.031, 24.319], [3.164, 4.591, 17.482], [4.726, 0.026, 21.202], [2.839, 9.282, 22.732], [1.228, 6.765, 18.614], [6.232, 1.504, 20.676], [9.896, 7.886, 18.578], [1.111, 1.276, 17.018], [1.088, 5.442, 23.227], [9.839, 8.029, 24.314], [1.09, 4.068, 24.7], [1.088, 1.625, 24.745], [4.434, 0.597, 16.599], [2.839, 8.03, 24.32], [2.838, 1.308, 22.927], [5.997, 8.21, 17.204], [2.882, 9.394, 20.636], [9.839, 2.775, 24.327], [6.338, 2.774, 24.325], [1.325, 8.073, 20.285], [8.469, 6.523, 19.218], [8.087, 4.067, 24.701], [3.918, 3.537, 15.917], [2.837, 4.032, 22.744], [4.714, 2.871, 20.561], [10.048, 2.749, 18.961], [4.587, 0.192, 23.213], [1.084, 6.88, 24.749], [6.338, 1.309, 22.931], [10.063, 9.206, 20.386], [1.206, 1.454, 19.108], [8.088, 1.625, 24.747], [6.0, 6.2, 17.113], [2.725, 2.992, 18.666], [4.504, 5.335, 21.175], [5.895, 5.635, 15.225], [1.087, 9.32, 24.685], [2.894, 4.027, 20.616], [8.088, 0.195, 23.214], [7.086, 2.898, 19.571], [8.173, 8.218, 20.433], [6.102, 4.632, 20.232], [2.838, 2.774, 24.323], [5.553, 2.194, 17.598], [0.693, 3.091, 14.735], [3.227, 6.087, 14.483], [1.313, 9.355, 12.515], [6.438, 6.472, 19.358], [4.914, 1.576, 13.435], [9.682, 3.849, 16.835], [1.355, 5.35, 16.92], [5.24, 4.479, 18.246], [6.422, 3.662, 14.139], [1.94, 8.244, 17.443], [1.102, 6.942, 12.822], [7.779, 0.186, 21.124], [5.87, 9.601, 12.714], [0.23, 9.646, 16.636], [10.161, 5.361, 19.063], [8.036, 5.727, 17.395], [2.696, 1.603, 14.945], [1.66, 9.797, 14.731], [2.735, 5.587, 19.247], [4.207, 9.161, 17.57]]}, "structure_after_r2SCAN": {"cell_angstrom": [10.5, 10.5, 30.0], "elements": "O O Si O Si O O O O O Si Si O O O O O O O Si O O Si O O O O O Si O O O O Si O Si O Si O O Si O O O Si O O O Si O Si Si Si Si Si O O O O O O O O O Si Si Si Si O Si O Si Hf O O O Hf Hf O O O O O O Hf Hf O O O O O O O O O O O O O O O Hf Hf O O Hf Hf O O Hf Hf O O O Hf O O Hf Hf Hf O Hf O O O O O Hf O O Hf Hf O Hf O O O O Hf Hf O O Hf Hf Ce O Ac Ac O O Ac O O Ac O O O O Ac O O Ac O O Ce", "tags": "000100110111100000111011001101010000010101100100101111111100111110000000112212212121222121111221222222112111122221221122112121122211211112121112111111111111111111111", "positions_angstrom": [[3.497, 2.172, 6.346], [4.709, 10.22, 8.673], [0.591, 2.062, 8.708], [7.528, 2.64, 9.501], [2.102, 1.363, 6.356], [1.678, 7.81, 5.248], [0.806, 1.988, 10.282], [2.834, 3.419, 11.004], [9.574, 1.588, 8.364], [8.662, 0.523, 10.592], [6.789, 4.025, 9.846], [10.468, 5.974, 12.029], [5.444, 3.748, 10.716], [1.025, 2.388, 5.691], [9.637, 4.157, 6.439], [4.038, 8.484, 5.9], [7.383, 0.137, 8.315], [5.687, 0.768, 6.506], [4.83, 8.229, 10.666], [4.066, 4.414, 11.268], [10.408, 6.16, 10.387], [10.448, 8.305, 8.981], [4.609, 0.996, 9.654], [7.61, 4.984, 10.89], [1.365, 6.654, 7.629], [8.922, 6.267, 8.06], [8.154, 7.479, 10.233], [2.338, 7.889, 9.921], [2.509, 8.99, 6.006], [9.65, 9.967, 12.809], [2.26, 10.498, 5.481], [3.143, 0.926, 10.28], [4.19, 7.248, 8.277], [8.236, 1.189, 9.183], [9.948, 6.637, 5.713], [6.011, 10.142, 7.647], [7.526, 5.428, 6.019], [3.858, 7.262, 9.842], [5.747, 3.474, 6.421], [3.92, 7.844, 13.09], [4.978, 2.168, 6.961], [8.982, 6.478, 12.528], [8.748, 3.895, 14.202], [4.911, 2.234, 8.604], [9.001, 5.64, 6.568], [6.407, 6.969, 12.256], [5.216, 6.1, 6.381], [1.629, 1.094, 7.905], [10.069, 3.363, 13.433], [0.963, 3.523, 8.068], [5.248, 8.129, 12.248], [9.469, 7.04, 9.374], [5.878, 0.635, 12.462], [2.192, 1.951, 11.119], [7.744, 6.508, 11.488], [3.815, 5.778, 10.434], [4.201, 4.644, 12.839], [0.174, 4.42, 12.346], [6.573, 4.87, 8.474], [2.074, 9.091, 7.559], [9.709, 2.079, 12.528], [5.676, 0.899, 10.851], [1.97, 1.241, 12.517], [7.402, 1.11, 12.821], [8.889, 0.732, 12.202], [6.244, 4.941, 6.867], [4.938, 7.596, 6.909], [1.471, 7.997, 8.554], [6.199, 8.6, 7.181], [1.042, 6.544, 6.03], [1.518, 5.007, 5.746], [0.704, 3.779, 6.466], [10.005, 3.798, 20.387], [0.974, -0.147, 20.868], [6.209, 6.361, 22.719], [9.709, 3.838, 22.529], [6.176, 8.886, 20.206], [7.959, 5.246, 23.011], [7.955, 9.125, 24.465], [2.623, -0.16, 18.762], [6.209, 3.837, 22.527], [1.158, 2.53, 20.577], [2.709, 6.36, 22.721], [5.997, 0.01, 18.906], [4.458, 5.247, 23.011], [0.957, -0.002, 22.997], [7.962, 6.686, 24.531], [4.3, 8.262, 19.515], [9.708, 1.118, 22.711], [0.982, 5.022, 20.961], [8.066, 4.96, 20.659], [3.834, 6.372, 16.768], [10.087, 10.296, 18.701], [4.456, 9.126, 24.469], [4.459, 6.685, 24.534], [6.998, 2.56, 16.208], [6.206, 9.089, 22.516], [4.457, 3.872, 24.48], [9.709, 6.363, 22.709], [4.456, 1.43, 24.526], [9.709, 9.092, 22.514], [6.209, 7.836, 24.102], [3.109, 4.452, 17.34], [4.594, -0.162, 20.972], [2.709, 9.087, 22.515], [1.109, 6.583, 18.42], [6.112, 1.325, 20.48], [9.79, 7.706, 18.377], [0.855, 1.19, 16.804], [0.957, 5.246, 23.01], [9.709, 7.834, 24.096], [0.959, 3.872, 24.482], [0.958, 1.43, 24.528], [4.36, 0.445, 16.47], [2.709, 7.835, 24.102], [2.708, 1.113, 22.71], [5.864, 8.152, 17.042], [2.748, 9.252, 20.413], [9.708, 2.579, 24.109], [6.208, 2.579, 24.108], [1.226, 7.906, 20.068], [8.356, 6.364, 19.035], [7.957, 3.872, 24.484], [3.983, 3.353, 15.85], [2.707, 3.836, 22.526], [4.583, 2.697, 20.347], [9.887, 2.566, 18.791], [4.457, -0.003, 22.995], [0.954, 6.685, 24.531], [6.208, 1.113, 22.713], [9.951, 9.032, 20.161], [1.042, 1.3, 18.876], [7.958, 1.43, 24.53], [5.887, 6.141, 16.959], [2.609, 2.827, 18.453], [4.373, 5.159, 20.968], [5.742, 5.641, 15.079], [0.957, 9.125, 24.468], [2.766, 3.825, 20.411], [7.958, -0.0, 22.996], [6.944, 2.735, 19.387], [8.061, 8.088, 20.198], [5.973, 4.487, 20.032], [2.708, 2.579, 24.105], [5.49, 2.045, 17.39], [0.673, 3.13, 14.59], [3.08, 6.059, 14.401], [1.416, 9.268, 12.424], [6.314, 6.403, 19.234], [4.909, 1.513, 13.371], [9.62, 3.701, 16.638], [1.325, 5.209, 16.714], [5.167, 4.363, 18.087], [6.301, 3.617, 14.01], [1.776, 8.072, 17.226], [1.105, 6.827, 12.78], [7.655, 0.017, 20.917], [5.874, 9.535, 12.7], [-0.01, 9.483, 16.397], [10.046, 5.181, 18.838], [7.9, 5.637, 17.22], [2.585, 1.5, 14.893], [1.71, 9.637, 14.7], [2.617, 5.403, 19.078], [3.96, 8.964, 17.326]]}, "run_times": ["melt and quench of 2 cells with the learned potential PET-MAD, 64 runs (165 atoms): 2,107 to 7,137 s each on 4 vCPUs (AMD EPYC, Intel Xeon).", "r²SCAN relaxation, 128 runs (165 atoms): 450 to 18,720 s each on 16 vCPUs (AMD EPYC, Intel Xeon).", "HSE06 single point, 4 runs (165 atoms): 809 to 3,202 s each on 16 vCPUs (AMD EPYC, Intel Xeon)."]}